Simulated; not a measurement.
{"formula": "Pd5Ge", "space_group": "C2/m", "property": "Bader charges", "method": {"name": "r²SCAN, with Bader's analysis of the density", "program": "our DFT code", "known_error": "In our tests on over 100 crystals, our DFT code's and VASP's mean charges of an element differed by 0.01 e in the median, and by about 0.3 e at most, in perchlorates, where our DFT code's match a calculation with all the electrons."}, "notes": ["Sites are numbered by element in the order of the structure's list, and are given only where an element's atoms differ by 0.05 e or more.", "A Bader charge is not an oxidation state: in a salt it's usually smaller, and in an alloy it also counts how the atoms share the space.", "Our own script averages the atoms' charges, and gives any maximum of the density on a bond between two like atoms of a non-metal or metalloid to those atoms.", "Electrons between the atoms, as in an electride, count as an atom's unless the density has a maximum there."], "structure": {"cell": {"a": 5.536, "b": 7.731, "c": 8.464, "beta": 98.1}, "sites": [["Pd", "4g", 0, 0.1876, 0], ["Pd", "4i", 0.2553, 0, 0.506], ["Pd", "4i", 0.345, 0, 0.8528], ["Pd", "8j", 0.035, 0.2415, 0.6737], ["Ge", "4i", 0.2269, 0, 0.2073]], "relaxed_in": "r²SCAN", "starting_structure": "a calculated one from the Materials Project"}, "values": {"mean_charges_e": {"Pd": -0.12, "Ge": 0.61}, "charges_of_unlike_sites_e": {"Pd1": -0.16, "Pd2": -0.1, "Pd3": -0.12, "Pd4": -0.11}, "mean_basin_volumes_Å3": {"Pd": 15.5, "Ge": 12.3}}, "ground_state": {"method": "r²SCAN", "program": "our DFT code", "energy_above_hull_meV_per_atom": 0, "magnetic_order": "none"}, "run_times": {"this_property": ["Our DFT code, r²SCAN single point with Bader charges (12 atoms, 540 k-points): 22 s on 16 vCPUs (AMD EPYC)."]}}